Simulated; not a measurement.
{"formula": "Sr3Ga2O6", "space_group": "I4/mmm", "property": "Seebeck coefficient against doping and temperature", "of": {"carriers": "holes"}, "method": {"name": "Boltzmann equation at a constant relaxation time, on HSE06's bands with spin–orbit coupling, as our own script fitted them to its levels and r²SCAN's", "program": "The DFT code and BoltzTraP2 26.3.1", "known_error": "In our only tests with gaps over 1 eV in r²SCAN, on three oxides and TiCoSb, whose gaps reach 2.2 eV, it fell short of all 14 measured coefficients, typically by a third. Our checks add no k-points between the lines that a note describes, so a value can occasionally be off by several times what they show, above all where many bands cross near an edge, as in a supercell."}, "notes": ["Each mass is that of one parabolic band with as many holes and the same conductivity or Seebeck coefficient.", "While one sign of carrier conducts, the coefficient depends on how the relaxation time changes with energy, and not on its length. The second set of values has scattering in proportion to the density of states, which in doped crystals missed measurements by more, nearly always falling short, and sometimes had the wrong sign.", "Doping only moves the Fermi level in the static crystal's bands, which is crude at 10²¹ per cm³. Phonon drag and polarons are left out, and whether the crystal can be so doped or so heated isn't calculated.", "The remaining notes are on the crystal's structure and ground state.", "The gap in r²SCAN is typically 20 to 30% too narrow, by our tests."], "caution": "Some of these results are doubtful; see the notes after them.", "structure": {"cell": {"a": 3.851, "c": 20.169}, "sites": [["Sr", "2a", 0, 0, 0], ["Sr", "4e", 0, 0, 0.1816], ["Ga", "4e", 0, 0, 0.3962], ["O", "4e", 0, 0, 0.3037], ["O", "8g", 0, 0.5, 0.0845]], "relaxed_in": "r²SCAN", "starting_structure": "a calculated one from the Open Quantum Materials Database"}, "values": {"net_doping_per_cm3": [1e+18, 1e+19, 1e+20, 1e+21], "seebeck_coefficient_microvolt_per_K": {"300 K": [554, 356, 164, 67], "600 K": [657, 459, 268, 126], "900 K": [733, 535, 341, 176]}, "seebeck_coefficient_with_scattering_by_density_of_states_microvolt_per_K": {"300 K": [532, 333, 133, 21], "600 K": [594, 396, 199, 55], "900 K": [650, 452, 257, 98]}, "seebeck_coefficient_by_axis_microvolt_per_K": {"a": {"300 K": [554, 356, 164, 67], "600 K": [657, 459, 268, 126], "900 K": [733, 535, 341, 176]}, "c": {"300 K": [null, null, null, null], "600 K": [null, null, null, null], "900 K": [null, null, null, null]}}, "conductivity_over_relaxation_time_1e18_per_ohm_m_s": {"300 K": [0.023, 0.23, 2.2, 16], "600 K": [0.019, 0.19, 1.9, 16], "900 K": [0.017, 0.17, 1.7, 16]}, "conductivity_over_relaxation_time_by_axis_1e18_per_ohm_m_s": {"a": {"300 K": [0.034, 0.34, 3.3, 25], "600 K": [0.029, 0.29, 2.8, 24], "900 K": [0.026, 0.26, 2.6, 24]}, "c": {"300 K": [null, null, null, null], "600 K": [null, null, null, null], "900 K": [null, null, null, null]}}, "fermi_level_below_the_valence_band_top_eV": {"300 K": [-0.11, -0.05, 0.02, 0.17], "600 K": [-0.28, -0.16, -0.03, 0.15], "900 K": [-0.47, -0.29, -0.1, 0.12]}, "conductivity_mass_in_electron_masses": {"300 K": [1.2, 1.2, 1.3, 1.7], "600 K": [1.4, 1.5, 1.5, 1.8], "900 K": [1.6, 1.6, 1.6, 1.8]}, "seebeck_mass_in_electron_masses": {"300 K": [1.6, 1.6, 1.5, 2.3], "600 K": [1.8, 1.8, 1.8, 2.4], "900 K": [2.1, 2.1, 2.2, 2.6]}, "highest_power_factor_over_relaxation_time_1e10_W_per_m_K2_s": {"300 K": 7.4, "600 K": 25, "900 K": 48}, "doping_at_that_power_factor_per_cm3": {"300 K": 9e+20, "600 K": 1e+21, "900 K": 1e+21}, "seebeck_coefficient_at_that_power_factor_microvolt_per_K": {"300 K": 70, "600 K": 126, "900 K": 176}, "with_a_coefficient_of_at_least_100_microvolt_per_K": {"highest_power_factor_over_relaxation_time_1e10_W_per_m_K2_s": {"300 K": 5.9}, "doping_at_that_power_factor_per_cm3": {"300 K": 1e+20}, "seebeck_coefficient_at_that_power_factor_microvolt_per_K": {"300 K": 156}}, "gap_of_these_bands_eV": 2.85}, "ground_state": {"method": "r²SCAN", "program": "dft", "energy_above_hull_meV_per_atom": 16, "magnetic_order": "none"}, "notes_on_the_results": {"notes": ["The bands are r²SCAN's, corrected by a fit to HSE06's own levels at 51 k-points. Near the edges the fit misses a point that is left out of it by about 2 meV, on average.", "The bands have a gap of 2.85 eV, against a gap of 1.78 eV in r²SCAN with spin–orbit coupling.", "Within 0.3 eV of their top, the valence bands have maxima at the zone-boundary point k = (0.5, 0.5, 0) (one valley) and at the zone-boundary point k = (0.5, 0.5, 0) (one valley, 0.12 eV lower). Here k is in the reciprocal axes of the conventional cell. Valleys with a barrier of under 15 meV between them count as one. Where two bands cross, the interpolation can make the crossing look like a valley.", "The sums count the calculated bands' states within 1.2 eV of the band edges, with BoltzTraP2's limit on the Fermi function's argument (fd._FD_XMAX) set to 60. For the second set, our script finds the mean squared velocity at each energy in bins of 0.005 meV, on up to eight randomly shifted k-meshes.", "BoltzTraP2 interpolated the bands from 428 k-points that symmetry leaves distinct, and misses further points near the edges by about 1 meV. The crystal's lattice planes lie up to 10.1 Å apart, so each k-point near a band edge was put on a line of 16 across the zone, at right angles to those planes. As a check, the sums were repeated with lines of half as many, and with a Fourier series that is smoother from one line to the next, each time with other random shifts. That changes the given tables of Seebeck coefficients and conductivities by 5% or less, with a coefficient's size taken as at least 86 μV/K and at most 500. Any that it changes by over 5%, or doesn't give, is null, as is an axis's coefficient wherever its conductivity is. So is any mass or power factor that rests on one, or itself changes by over 10%, or whose best doping isn't settled. The values along an axis are null wherever it conducts under 2% as well as the best, since the fit's errors of a few meV can exceed the bands' own dispersion along it.", "The values without an axis are for grains of all orientations side by side. It can conduct under 5% as well along c as it does at best, so the coefficient there is of little use.", "The highest power factor is sought among the dopings of 10¹⁷ to 10²¹ per cm³ that give the coefficient the carriers' own sign, and leave the Fermi level within 0.5 eV of the gap. At 600 and 900 K it is still rising at one of those limits. At 300 K its coefficient is under 100 μV/K in size, so the carriers' own conduction of heat would leave a poor thermoelectric."]}, "run_times": {"this_property": ["r²SCAN+SOC single point with band energies, 5 runs (11 atoms, 72 k-points): from 9 s (bands at 29 k-points) to 24 s (bands at 154 k-points) on 16 vCPUs, summing to 87 s.", "r²SCAN+SOC single point with band energies, 2 runs (11 atoms, 72 k-points, bands at 6 k-points): 13 to 16 s each on 4 vCPUs (AMD EPYC).", "Gaussian-process model of a hybrid's correction to the bands, 3 runs: 1 s each on 4 vCPUs, summing to 3 s.", "HSE06+SOC single point with band energies, 2 runs (11 atoms, 25 k-points, light settings): 75 s (bands at 20 k-points) and 1.7 min (bands at 25 k-points) on 16 vCPUs (AMD EPYC).", "BoltzTraP2, band interpolation and Boltzmann transport, 3 runs (11 atoms, 8 bands): from 18 s to 20 s (both of those: 428 irreducible k-points) on 4 vCPUs (AMD EPYC), summing to 57 s.", "BoltzTraP2, band interpolation and search for valleys (11 atoms, 8 bands, 126 irreducible k-points): 4 s on 4 vCPUs (AMD EPYC).", "Together these used 76 vCPU-minutes."]}}